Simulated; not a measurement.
{"formula": "LiSrNp2O8", "space_group": "C2/m", "property": "relaxed structure and formation energy", "method": {"name": "r²SCAN", "program": "dft", "known_error": "On compounds of Pa to Cm in our tests, with or without rVV10, it missed over 50 measured formation enthalpies by 0.07 to 0.08 eV per atom and 147 volumes by 2.2% on average."}, "notes": ["A learned potential took the relaxation's first steps, and DFT finished it. No distortion of lower symmetry was looked for, except any that an order of spins or orbitals brings, so the crystal may be unstable against one.", "The values with spin–orbit coupling rest on a further run, with no atom moved and the spins started along c. All the others leave it out. With Pa to Cm we haven't tested the coupling's effect on the formation energy against measurement, and it can differ much between functionals and between programs.", "The hull is built from a list of measured and predicted phases of these elements, in the same method. Most of those were relaxed by a learned potential and then loosely by DFT, which in a few left the potential's cell as it was.", "In our tests the cohesive energies of Th to Cm missed by up to 1 eV per atom.", "The states at the Fermi level are averaged over about 0.1 eV.", "A label such as O1 counts that element's sites, in the structure's order.", "The formation energy is relative to bcc Li, fcc Sr (ferromagnetic in r²SCAN, unlike the real metal; the moments lower that metal by about 8 meV per Sr atom), α-Np and O₂ molecules.", "Our list of phases has no other structure of this formula, so none was compared.", "A partly filled 5f shell has several states in r²SCAN, and a calculation can end in one that is up to 0.1 eV per atom above the lowest, with another gap and another ranking of the magnetic orders.", "The moments on neptunium are the spins alone, without the orbital moment, which opposes the spin and is usually as large or larger. The real moments on neptunium, and their order, may be quite different, or they may vanish.", "Neptunium has no stable isotope, so this crystal is radioactive.", "r²SCAN can give a metal moments that are too large, or that the real one lacks, and can choose the wrong order."], "caution": "Some of these results are doubtful; see the notes after them.", "structure": {"cell": {"a": 7.4, "b": 6.85, "c": 6.999, "beta": 92.57}, "sites": [["Li", "2a", 0, 0, 0], ["Sr", "2c", 0, 0, 0.5], ["Np", "4i", 0.4978, 0, 0.2424], ["O", "4i", 0.326, 0, 0.0145], ["O", "4i", 0.3315, 0, 0.5188], ["O", "8j", 0.0008, 0.2275, 0.2318]], "relaxed_in": "r²SCAN", "before_relaxation": {"source": "a calculated one from the Alexandria database", "space_group": "C2/m", "cell": {"a": 7.518, "b": 6.967, "c": 7.003, "beta": 91.76}, "sites": [["Li", "2a", 0, 0, 0], ["Sr", "2c", 0, 0, 0.5], ["Np", "4i", 0.4986, 0, 0.2436], ["O", "4i", 0.3298, 0, 0.0106], ["O", "4i", 0.3326, 0, 0.5136], ["O", "8j", 0.0005, 0.2279, 0.2326]]}}, "values": {"formation_energy_eV_per_atom": -2.836, "energy_above_hull_meV_per_atom": 108, "cohesive_energy_eV_per_atom": 5.74, "band_gap_eV": 0.0, "states_at_fermi_level_per_eV_per_atom": 0.53, "unenhanced_sommerfeld_coefficient_mJ_per_K2_per_mol_of_atoms": 1.24, "density_g_per_cm3": 6.53, "volume_Å3_per_atom": 14.77, "magnetic_order": "ferromagnetic", "kind_of_order_is_decided_in_this_method": false, "net_moment_μB_per_formula_unit": 1.0, "formation_energy_with_spin_orbit_eV_per_atom": -2.882, "band_gap_with_spin_orbit_eV": 0.0, "states_at_fermi_level_with_spin_orbit_per_eV_per_atom": 0.58, "dimensions_of_bonding": 3, "is_polar": false, "nearest_neighbours_Å": {"Np–O": 1.87, "Li–O": 2.25, "Sr–O": 2.44}, "neighbours": {"Li": "6 O (4 at 2.25 and 2 at 2.41 Å) [LiO₆ octahedron]", "Sr": "6 O (4 at 2.44 and 2 at 2.45 Å) [SrO₆ octahedron, angles 79 to 101°]", "Np": "6 O at 1.87 to 2.34 Å [NpO₆ octahedron, uneven bonds, angles 70 to 109°]", "O1": "2 Np at 1.99 and 2.27 Å and 1 Li at 2.41 Å", "O2": "2 Np at 2.05 and 2.34 Å and 1 Sr at 2.45 Å", "O3": "1 Np at 1.87 Å, 1 Li at 2.25 Å and 1 Sr at 2.44 Å"}, "shortest_distances_of_other_pairs_Å": {"Np–Np": 3.39, "Li–Sr": 3.5, "Li–Np": 3.82, "Sr–Np": 3.87}, "lowest_mixture_of_other_formulas": [{"formula": "SrNpO4", "space_group": "Pbcm", "share_of_atoms": 0.5, "formation_energy_eV_per_atom": -3.276, "structure_is_by_analogy": true}, {"formula": "Li2NpO4", "space_group": "Pnma", "share_of_atoms": 0.292, "formation_energy_eV_per_atom": -2.779, "structure_is_by_analogy": true}, {"formula": "NpO3", "space_group": "I4/mcm", "share_of_atoms": 0.167, "formation_energy_eV_per_atom": -2.971, "structure_is_by_analogy": true}, {"formula": "O2", "space_group": "C2/m", "share_of_atoms": 0.042, "formation_energy_eV_per_atom": -0.028, "structure_is_from": "the Materials Project"}], "energy_above_that_mixture_meV_per_atom": 108}, "notes_on_the_results": {"notes": ["Through its 6 O, Li shares edges with 2 Sr, and corners with 8 Np. Through its 6 O, Sr shares edges with 2 Li, and corners with 8 Np. Through its 6 O, Np shares edges with 2 Np, and corners with 4 Li and 4 Sr.", "The magnetic order is undecided, since the lowest states are too close to rank with confidence.", "Any gap is under 0.05 eV. Its Fermi level lies about 0.1 eV above a gap of about 0.7 eV, with 1 electron between them for every 12 atoms, and about 0.1 eV below a gap of about 0.8 eV, with 1 hole between them for every 12 atoms. r²SCAN puts the filled 5f levels of neptunium too high and the empty ones too low, which can close a gap, and then makes its magnetic order unreliable. Such salts are usually insulators, so the real crystal may well have a gap."]}, "run_times": {"relaxation_and_ground_state": ["The learned potential PET-OMat, first guess at the structure, which DFT may not use (12 atoms): 6 s on 4 vCPUs (AMD EPYC).", "r²SCAN single point, 2 runs (12 atoms): 42 s (150 k-points, light settings) and 53 s (60 k-points, spin-polarised) on 4 vCPUs (Intel Xeon).", "r²SCAN single point, 37 runs (spin-polarised): from 8 s (12 atoms, 192 k-points, light settings) to 4.8 min (48 atoms, 60 k-points, light settings) on 16 vCPUs, summing to 34 min.", "r²SCAN relaxation (12 atoms, 216 k-points, spin-polarised, 15 steps): 2.3 min on 16 vCPUs (AMD EPYC).", "r²SCAN single point with band energies, 3 runs (12 atoms, 512 k-points, spin-polarised): from 26 s (bands at 10 k-points) to 97 s (bands at 356 k-points) on 16 vCPUs, summing to 3.2 min.", "r²SCAN single point with density of states (12 atoms, 108 k-points, 864-point k-mesh for the density of states, spin-polarised): 14 s on 16 vCPUs (AMD EPYC).", "r²SCAN+SOC single point with density of states (12 atoms, 108 k-points, 864-point k-mesh for the density of states): 4.3 min on 16 vCPUs (Intel Xeon).", "Together these used 12 vCPU-hours."]}}